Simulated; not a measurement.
{"formula": "ZnAl2Te4", "space_group": "I-4", "property": "point defect", "of": {"defect": "Nd on Zn's site"}, "method": {"name": "HSE06 supercell at one k-point, with the atoms held where r²SCAN+rVV10 left them after a search in PBEsol, and corrected for its size, with the 4f electrons of Nd held in the core, as many as Nd³⁺ has", "program": "VASP 6.6.1, with our DFT code for the band gap and the permittivities, and pydefect 0.10.1 for the correction", "known_error": "This sort of defect wasn't checked systematically, but donors' levels deeper than 0.1 eV were 0.3 eV from measured ones on average, and anion vacancies' 0.5 eV; any level at which the 4f shell of Nd gains or loses an electron is missing, and so is any charge that needs one."}, "notes": ["Charges from +1 to −3 were calculated, in a supercell of 56 atoms whose images lie 12.0 Å apart. There, at one mean-value k-point, away from Γ, VASP relaxed 25 defect structures with PBEsol, and then, with r²SCAN+rVV10, the best at each charge that the defect held. A relaxation stops, often at its first step in the second functional, once it is predicted to gain under 4 meV more in the first or 8 meV in the second, and that gain is counted. One that runs out of steps may have up to 50 meV left. The size correction (after Kumagai and Oba) uses a static permittivity of 9.6 to 9.8 by axis.", "The remaining notes are on the crystal's structure and ground state.", "The gap in r²SCAN+rVV10 is typically 20 to 30% too narrow, by our tests.", "With spin–orbit coupling a gap in r²SCAN+rVV10 is usually too narrow, so it needn't be nearer the real one than the gap without."], "caution": "Some of these results are doubtful; see the notes after them.", "structure": {"cell": {"a": 6, "c": 11.829}, "sites": [["Zn", "2a", 0, 0, 0], ["Al", "2b", 0, 0, 0.5], ["Al", "2c", 0, 0.5, 0.25], ["Te", "8g", 0.2349, 0.2617, 0.6328]], "relaxed_in": "r²SCAN+rVV10", "starting_structure": "a calculated one from the Materials Project"}, "values": {"host_band_gap_eV": 2.44, "stable_charges": [1, 0, -1], "transition_levels": [{"charges": "+1/0", "above_valence_band_eV": 1.81, "below_conduction_band_eV": 0.64}, {"charges": "0/-1", "above_valence_band_eV": 2.22, "below_conduction_band_eV": 0.22}]}, "ground_state": {"method": "r²SCAN+rVV10", "program": "our DFT code", "energy_above_hull_meV_per_atom": 0, "magnetic_order": "none"}, "notes_on_the_results": {"notes": ["VASP then ran HSE06 on four of the defect's structures and on the perfect cell, with the atoms held. Those are the states that were stable in r²SCAN or might become so, and the hybrid hasn't tested any other charge. The valence-band top is the perfect cell's highest level, moved by r²SCAN's step from its k-point to the true top, and the gap of 2.4 eV is HSE06's by our DFT code. These values leave out spin–orbit coupling, which narrows the ground state's gap by 0.27 eV.", "As the Fermi level rises through the gap, the defect's charge goes from +1 to 0, then −1. (+1/0) lies 1.81 eV above the valence-band top and 0.64 eV below the conduction-band bottom. (0/−1) lies 2.22 eV above the valence-band top and 0.22 eV below the conduction-band bottom.", "Counting from the valence-band top, the study from r²SCAN+rVV10's energies, in the same gap, has (+1/0) at 1.76 eV; (0/−1) unsettled at 2.26 eV. That study's energy at a charge of 0 isn't plain r²SCAN's, whose self-interaction tends to spread a carrier. The trapped electron's energy is taken from its orbital, as calculated in the same structure without that carrier.", "At a charge of +1, it has 5 Te at 2.94 to 3.54 Å and 2 Al at 3.45 to 3.51 Å, where Zn had 4 Te at 2.65 Å, and lies 1.4 Å off the site. At a charge of 0, with one unpaired electron and 66% of the atoms' spin on one Nd, it has 6 Te at 3.00 to 3.46 Å and 2 Al at 3.03 to 3.20 Å, where Zn had 4 Te at 2.65 Å (of which 1 Te is now 4.18 Å away), and lies 1.9 Å off the site. At a charge of −1, it has 2 Al at 2.81 to 3.22 Å and 6 Te at 3.04 to 3.36 Å, where Zn had 4 Te at 2.65 Å (of which 1 Te is now 4.65 Å away), and lies 2.3 Å off the site.", "With self-interaction taken out, the study in r²SCAN traps an electron 0.68 eV from the conduction-band bottom, at a charge of 0. Methods can differ by half an eV or more on such a carrier, even on one structure.", "At a charge of −3 at least one starting structure didn't settle, or rearranged the whole cell, and is left out. The 4f electrons of Nd are held in the core, so any band edge, level or trapping that they would bring is left out.", "At a charge of −1 it has moved so far that it is really an interstitial beside a vacancy. Only the nearest neighbours are listed, so longer bonds may be left out.", "HSE06 often makes so wide a gap too narrow, by a few tenths of an eV or, in the widest, by over 2 eV, so levels may lie further from one edge or both than is given, and one just inside the true gap may be missed."]}, "run_times": {"this_property": ["Our DFT code, r²SCAN single point, 2 runs (7 atoms): 8 s (4×4×4 k-mesh) and 13 s (200 k-points) on 4 vCPUs (AMD EPYC).", "Our DFT code, r²SCAN single point with band energies, 3 runs (7 atoms): from 8 s (5×5×5 k-mesh, bands at 4 k-points) to 15 s (4×4×4 k-mesh, bands at 62 k-points) on 4 vCPUs (AMD EPYC), summing to 37 s.", "Our DFT code, HSE06 single point with band energies (7 atoms, 4×4×4 k-mesh, bands at 2 k-points): 48 s on 16 vCPUs (AMD EPYC).", "Our DFT code, r²SCAN DFPT Γ-point phonons, permittivity and Born charges with their ground state (7 atoms, 75 k-points, 7×7×7 k-mesh for the density and further k-points of its own for the field's response): 44 s on 16 vCPUs (AMD EPYC).", "pydefect, finite-size charge corrections, 38 runs: 2 to 3 s each on 4 vCPUs, summing to 90 s.", "Its runs, timed or not, include those on the perfect crystal, and the semilocal search for the defect's structures."]}}